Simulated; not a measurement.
{"material": "amorphous Sr₀.₈Ti₀.₂O₁.₂ on GaN", "family": "amorphous insulators on GaN and silicon carbide", "design": {"channel": "GaN", "host": "Sr", "guest": "Ti", "share": 0.2, "nitrogen": 0}, "what": "one cell of amorphous Sr₀.₈Ti₀.₂O₁.₂", "formula": "Sr36Ti9O54", "method": "Quenched from the melt with the learned potential PET-MAD, which also gave the vibrations, and relaxed with its cell in r²SCAN (our DFT code). The gap with vibrations is from one snapshot, so its difference from the gap at rest is noisy. A gap is at Γ. It passes over one filled level for every 20 anions, and up to as many empty ones that are spread over fewer than ten atoms. The optical permittivity is from r²SCAN in VASP.", "check_against_measurements": {"summary": "Barriers for holes were compared with 18 photoemission values from three groups, mostly of simple oxides on GaN. A change of insulator within one group's values was 0.63 eV off, against 1.03 eV for predicting no change, but among the metal oxides alone it was hardly better than predicting no change. Barriers for electrons failed the same check (1.6 eV off, no better than no change), and oxynitrides, the interface's own dipole and the other properties are unchecked.", "properties": {"barrier for holes": {"bar": "missed, with an error in a change of 0.63 eV, where 0.5 was allowed and predicting no change gives 1.03", "least_change_taken_as_resolved": "0.65 eV"}}, "failed": {"barrier for electrons": "an error in a change of 1.63 eV, against a bar of 0.50 and 1.60 for predicting no change"}}, "known_limit": "Against 12 measured cases on GaN and SiC, ten of this method's conduction edges were within about 0.8 eV, as often high as low. MgO's was about 3 eV too low, and that of an oxide of Al and Ti 1.5 eV too high. So a change in the barrier for electrons between insulators was no better than predicting none.", "caveats": ["By our own rule, a cell is partly crystallised if its cations' strongest Bragg peak is over half a perfect crystal's. Glassy ones have 0.15 to 0.4 of it, and some lie between.", "The hybrid's gaps of these glasses can miss those of real films by about 2 eV either way. Silica's is 9.9 eV against a measured 8.9 (Afanas'ev and Stesmans, 2000), and MgO's barriers on GaN are 2.3 eV for holes and 0.1 for electrons, against a measured 1.2 and 2.8 (Supardan and colleagues, 2019)."], "quench_ps": 13.8, "partly_crystallised": false, "density_g_cm3": 4.123, "optical_permittivity_zz": 3.304, "gap_ev": {"r2scan": 3.243, "hse06": 4.194, "dielectric_dependent_pbe0": 5.375, "dielectric_dependent_pbe0_with_vibrations": 5.169}, "cations": {"Sr": {"anions_around": 5.611, "median_bond_angstrom": 2.544}, "Ti": {"anions_around": 4.0, "median_bond_angstrom": 1.815}}, "largest_force_left_ev_angstrom": 0.028, "structure_from_learned_potential": {"lattice_angstrom": [[12.226, 0.0, 0.0], [0.0, 12.226, 0.0], [0.0, 0.0, 12.226]], "sites_fractional": [["Sr", 0.7502, 0.2247, 0.017], ["Sr", 0.9972, 0.5981, 0.484], ["Sr", 0.8649, 0.934, 0.0009], ["Sr", 0.7035, 0.538, 0.3218], ["Sr", 0.3749, 0.9768, 0.418], ["O", 0.8927, 0.1127, 0.0673], ["O", 0.4616, 0.5158, 0.6219], ["Sr", 0.8285, 0.3388, 0.5149], ["O", 0.1102, 0.0465, 0.8003], ["O", 0.8808, 0.4939, 0.3814], ["O", 0.2182, 0.3716, 0.481], ["O", 0.6698, 0.4, 0.1693], ["O", 0.6112, 0.3611, 0.7039], ["Sr", 0.783, 0.4254, 0.8049], ["O", 0.0593, 0.8386, 0.6968], ["O", 0.3394, 0.5736, 0.9124], ["O", 0.4561, 0.2966, 0.5138], ["O", 0.3231, 0.5312, 0.2519], ["Sr", 0.4662, 0.4626, 0.107], ["O", 0.7969, 0.6025, 0.1352], ["Sr", 0.4176, 0.9089, 0.7189], ["O", 0.7636, 0.952, 0.4111], ["Sr", 0.2718, 0.1769, 0.8556], ["O", 0.5562, 0.9525, 0.5575], ["Sr", 0.4764, 0.4639, 0.8339], ["O", 0.1553, 0.6379, 0.3662], ["Sr", 0.4446, 0.7163, 0.2908], ["Sr", 0.1464, 0.0698, 0.6007], ["O", 0.1074, 0.2965, 0.8776], ["O", 0.9913, 0.9096, 0.2179], ["Ti", 0.1948, 0.6073, 0.2281], ["O", 0.1589, 0.5907, 0.6114], ["O", 0.7039, 0.9669, 0.838], ["Ti", 0.5767, 0.999, 0.9228], ["O", 0.5735, 0.7721, 0.7593], ["Sr", 0.3076, 0.5523, 0.4868], ["Sr", 0.8043, 0.7869, 0.2976], ["Ti", 0.0454, 0.9039, 0.3546], ["O", 0.8511, 0.4001, 0.0154], ["O", 0.4806, 0.0668, 0.8323], ["Sr", 0.8921, 0.9251, 0.5646], ["O", 0.9092, 0.4916, 0.6645], ["O", 0.3806, 0.3316, 0.9548], ["Ti", 0.7096, 0.8193, 0.7785], ["Sr", 0.5747, 0.9524, 0.1852], ["Sr", 0.6349, 0.1613, 0.7186], ["Sr", 0.5876, 0.2688, 0.3396], ["O", 0.4403, 0.2959, 0.2205], ["Sr", 0.0761, 0.1844, 0.057], ["O", 0.7945, 0.7478, 0.878], ["O", 0.9968, 0.2385, 0.6057], ["Sr", 0.9431, 0.6735, 0.7524], ["O", 0.7803, 0.7937, 0.6525], ["O", 0.5652, 0.0709, 0.348], ["O", 0.7792, 0.2322, 0.8255], ["O", 0.6412, 0.424, 0.4694], ["O", 0.0986, 0.5225, 0.1516], ["Sr", 0.4176, 0.1792, 0.0725], ["Sr", 0.5762, 0.7394, 0.5488], ["Sr", 0.1983, 0.7852, 0.5263], ["O", 0.3979, 0.8964, 0.2262], ["O", 0.26, 0.2325, 0.6654], ["O", 0.9767, 0.7979, 0.4386], ["O", 0.8632, 0.2492, 0.3392], ["O", 0.3886, 0.7358, 0.4863], ["Sr", 0.0512, 0.2213, 0.4088], ["Sr", 0.9405, 0.3996, 0.2203], ["Sr", 0.9666, 0.1883, 0.7934], ["Ti", 0.5445, 0.4037, 0.579], ["O", 0.2597, 0.8441, 0.8421], ["O", 0.6955, 0.1523, 0.5324], ["O", 0.635, 0.713, 0.3641], ["Ti", 0.3066, 0.2633, 0.5315], ["O", 0.5055, 0.6516, 0.1177], ["O", 0.0938, 0.2747, 0.2239], ["O", 0.6005, 0.0913, 0.0374], ["O", 0.0738, 0.59, 0.878], ["O", 0.7443, 0.87, 0.1365], ["Sr", 0.1906, 0.45, 0.9724], ["Sr", 0.6595, 0.7216, 0.0299], ["Sr", 0.8602, 0.0728, 0.2653], ["Sr", 0.2273, 0.6557, 0.7803], ["O", 0.6479, 0.5037, 0.9498], ["O", 0.0069, 0.0279, 0.4303], ["O", 0.0371, 0.8543, 0.9377], ["O", 0.2078, 0.7233, 0.1328], ["O", 0.2624, 0.1555, 0.4425], ["O", 0.1904, 0.9011, 0.356], ["Sr", 0.0188, 0.6778, 0.0394], ["Sr", 0.0941, 0.4023, 0.6796], ["O", 0.525, 0.8789, 0.9838], ["Sr", 0.2649, 0.3358, 0.2816], ["Ti", 0.1198, 0.8987, 0.8228], ["Sr", 0.2192, 0.9267, 0.154], ["Sr", 0.3716, 0.7426, 0.0081], ["Ti", 0.6462, 0.0291, 0.4661], ["Ti", 0.7409, 0.4816, 0.0659], ["O", 0.2461, 0.0939, 0.0461], ["O", 0.2846, 0.9458, 0.5932]]}, "structure_after_r2scan": {"lattice_angstrom": [[11.594, 0.307, 0.14], [0.307, 12.574, 0.335], [0.14, 0.335, 12.309]], "sites_fractional": [["Sr", 0.7009, 0.2249, 0.0145], ["Sr", 0.0137, 0.6033, 0.4673], ["Sr", 0.8758, 0.9638, 0.0351], ["Sr", 0.6428, 0.5736, 0.2814], ["Sr", 0.3671, 0.0061, 0.412], ["O", 0.8712, 0.1394, 0.0976], ["O", 0.4138, 0.4704, 0.6529], ["Sr", 0.7967, 0.4268, 0.514], ["O", 0.145, 0.034, 0.8193], ["O", 0.8412, 0.5648, 0.3733], ["O", 0.2272, 0.3785, 0.5069], ["O", 0.6723, 0.3889, 0.1673], ["O", 0.6468, 0.3759, 0.6733], ["Sr", 0.8106, 0.4162, 0.8042], ["O", 0.0518, 0.8673, 0.6981], ["O", 0.3454, 0.5327, 0.9185], ["O", 0.4834, 0.2733, 0.5356], ["O", 0.2609, 0.4919, 0.1483], ["Sr", 0.4573, 0.4371, 0.0953], ["O", 0.7824, 0.5834, 0.1159], ["Sr", 0.4214, 0.9079, 0.726], ["O", 0.7725, 0.9325, 0.3962], ["Sr", 0.2949, 0.1742, 0.8821], ["O", 0.5438, 0.9468, 0.513], ["Sr", 0.4883, 0.4202, 0.8396], ["O", 0.1766, 0.5705, 0.3457], ["Sr", 0.4069, 0.7601, 0.2773], ["Sr", 0.1515, 0.074, 0.6219], ["O", 0.111, 0.3018, 0.8842], ["O", 0.9945, 0.9453, 0.2209], ["Ti", 0.1774, 0.6036, 0.1998], ["O", 0.1563, 0.6204, 0.6058], ["O", 0.7062, 0.9199, 0.8373], ["Ti", 0.5802, 0.9726, 0.9224], ["O", 0.5649, 0.7557, 0.733], ["Sr", 0.3151, 0.5553, 0.4927], ["Sr", 0.8335, 0.7645, 0.2969], ["Ti", 0.049, 0.9247, 0.356], ["O", 0.8775, 0.3912, 0.0182], ["O", 0.495, 0.0567, 0.8265], ["Sr", 0.8889, 0.9317, 0.5722], ["O", 0.9247, 0.4956, 0.6423], ["O", 0.4612, 0.2764, 0.9703], ["Ti", 0.7081, 0.7866, 0.7672], ["Sr", 0.6191, 0.9319, 0.2141], ["Sr", 0.6447, 0.1656, 0.7131], ["Sr", 0.6009, 0.2917, 0.341], ["O", 0.4301, 0.2984, 0.24], ["Sr", 0.0532, 0.2234, 0.081], ["O", 0.7885, 0.6914, 0.8572], ["O", 0.012, 0.236, 0.6398], ["Sr", 0.9631, 0.6681, 0.7174], ["O", 0.7862, 0.7815, 0.6398], ["O", 0.6265, 0.1015, 0.33], ["O", 0.7779, 0.2268, 0.8351], ["O", 0.5801, 0.4708, 0.4567], ["O", 0.0394, 0.5822, 0.144], ["Sr", 0.4247, 0.1461, 0.1287], ["Sr", 0.5848, 0.7556, 0.5186], ["Sr", 0.2032, 0.8029, 0.5337], ["O", 0.4131, 0.9526, 0.2209], ["O", 0.2764, 0.2247, 0.6823], ["O", 0.9995, 0.8048, 0.4348], ["O", 0.8316, 0.296, 0.3786], ["O", 0.3891, 0.7252, 0.4714], ["Sr", 0.0256, 0.2353, 0.4433], ["Sr", 0.9133, 0.4363, 0.2375], ["Sr", 0.9794, 0.1754, 0.8203], ["Ti", 0.5295, 0.4034, 0.581], ["O", 0.2631, 0.8124, 0.8326], ["O", 0.7358, 0.0791, 0.5636], ["O", 0.6204, 0.7557, 0.3215], ["Ti", 0.3178, 0.262, 0.5476], ["O", 0.5017, 0.6302, 0.1371], ["O", 0.0657, 0.3002, 0.2523], ["O", 0.6249, 0.045, 0.0374], ["O", 0.0755, 0.601, 0.8648], ["O", 0.7793, 0.8243, 0.1154], ["Sr", 0.1506, 0.4634, 0.9812], ["Sr", 0.6528, 0.7156, 0.0254], ["Sr", 0.852, 0.1167, 0.2898], ["Sr", 0.259, 0.6315, 0.7696], ["O", 0.6538, 0.47, 0.9379], ["O", 0.0095, 0.0407, 0.4381], ["O", 0.0332, 0.8632, 0.946], ["O", 0.2374, 0.732, 0.1536], ["O", 0.258, 0.1707, 0.4602], ["O", 0.2025, 0.9054, 0.347], ["Sr", 0.9467, 0.6895, 0.0019], ["Sr", 0.1108, 0.3887, 0.6876], ["O", 0.5039, 0.8579, 0.9683], ["Sr", 0.2456, 0.3574, 0.3004], ["Ti", 0.1234, 0.8909, 0.8268], ["Sr", 0.214, 0.9392, 0.14], ["Sr", 0.3651, 0.7056, 0.9993], ["Ti", 0.6622, 0.0199, 0.4563], ["Ti", 0.7458, 0.462, 0.0557], ["O", 0.2339, 0.1177, 0.0677], ["O", 0.2946, 0.9485, 0.5883]]}, "run_times": ["r²SCAN and HSE06 on the channel's crystal in our DFT code (4 atoms): 11 s on 16 vCPUs (Intel Xeon).", "melt, quench and vibrations of the glass with PET-MAD, 6 runs (99 atoms): 885 to 2,100 s each on 4 vCPUs (AMD EPYC, Intel Xeon).", "r²SCAN relaxation of the glass in our DFT code, 6 runs (99 atoms): 234 to 1,157 s each on 16 vCPUs (AMD EPYC, Intel Xeon).", "levels of the glass in our DFT code, once with HSE06 and twice with dielectric-dependent PBE0, 6 runs (99 atoms): 271 to 431 s each on 16 vCPUs (AMD EPYC).", "melt and quench of the insulator on the channel with PET-MAD, 10 runs (287 atoms): 974 to 1,603 s each on 16 vCPUs (AMD EPYC, Intel Xeon).", "r²SCAN relaxation of the stack in our DFT code, 10 runs (377 atoms): 623 to 3,344 s each on 16 vCPUs (AMD EPYC, Intel Xeon)."]}